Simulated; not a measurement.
{"material": "Ge/Hg₀.₃₁₂₅Zn₀.₆₈₇₅S₀.₇₅Te₀.₂₅ on Ge(110)", "family": "junctions between semiconductors of different families", "design": {"substrate": "Ge", "face": "110", "first": "Ge", "second": "Hg0.3125Zn0.6875S0.75Te0.25"}, "junction": "Ge/Hg₀.₃₁₂₅Zn₀.₆₈₇₅S₀.₇₅Te₀.₂₅ on Ge(110)", "substrate": "Ge", "face": "110", "method": "VASP. Each layer is strained to the substrate's lattice and relaxed in r²SCAN+rVV10. Its band edges are HSE06's, plus the shift that spin–orbit coupling gives the valence edge in r²SCAN. A superlattice of the two, relaxed in r²SCAN, lines them up. An alloy's conduction edge is the centre of its lowest unfolded valley. Its valence edge comes from the centre of its cell's three top levels, split again by the standard three-band formula, with its parents' calculated splitting under this strain and the cell's own strength of spin–orbit coupling.", "check_against_measurements": {"summary": "Against 14 measured junctions between families, the barrier for holes missed by 0.38 eV on average and by up to 0.75. Ten have germanium or its tin alloy as one side, six of them from one laboratory, and all ten steps came out too large in size. Only two join a III–V to a II–VI, and both came out about 0.2 eV too small. The other two, with silicon and copper chloride, came out 0.6 eV too small, and silicon-rich layers were left out of these rules after that was seen. Ten were measured on (001), where the offset depends on the interface's make-up, and all were calculated on (110). Barriers for electrons missed by 0.34 on average, their changes were no better than predicting none, and the gaps weren't scored.", "properties": {"barrier for holes": {"bar": "missed, with values 0.38 eV off on average against a bar of 0.34, though its error in a change is 0.17 where predicting no change has 0.49", "least_change_taken_as_resolved": "0.65 eV"}}, "failed": {"barrier for electrons": "an error in a change of 0.34 eV, against a bar of 0.17 and 0.33 for predicting no change"}}, "limits": "The atoms are at rest and the interfaces abrupt. Each layer is taken as coherent and uniform, whether or not it could be grown so. This method's gaps are mostly too small, by up to about 0.3 eV in cubic III–V compounds, 0.5 in cubic II–VI ones and 0.9 in ZnO, so it can close a narrow gap that is really open. Real interfaces between families mix and dope each other, which is left out. Against the centre of the top levels in cells of 256 atoms, in r²SCAN without spin–orbit coupling, an alloy's valence edge was mostly within 0.04 eV, but up to 0.12 too low in alloys of very unlike anions, whose highest, partly localised level lay up to 0.18 above it. The small cell also mixes the valleys, so the conduction edge can lie 0.3 eV above the cell's lowest level, and is then uncertain by about 0.1.", "definition": "A barrier is the step in energy that a carrier meets in passing from the first layer into the second, as the mean of the superlattice's two interfaces. For electrons it is the second layer's conduction edge less the first's, and for holes the first layer's valence edge less the second's.", "barriers_eV": {"HSE06": {"electrons": -0.366, "holes": 0.986}, "HSE06 with spin–orbit coupling": {"electrons": -0.366, "holes": 0.965}}, "alignment_as_calculated": "of type II, with electrons in the second layer and holes in the first, whose edges lie 0.35 eV apart (within the method's error of touching), though its smaller barrier is near enough to zero for the method's error to change the type", "first_layer": {"material": "Ge", "cell": "four atoms", "unstrained_a_by_Vegards_law_A": 5.65, "mean_strain_in_plane_percent": 0.0, "strain_along_growth_axis_percent": -0.0, "mean_tensile_stress_in_plane_GPa": -0.1, "mean_bond_lengths_A": {"Ge–Ge": 2.447}, "band_gap_eV": {"HSE06": 0.812, "HSE06 with spin–orbit coupling": 0.716}, "HSE06_valleys_above_conduction_edge_eV": {"L": [-0.0, -0.0, 0.0, 0.0], "Γ": [0.09], "Δ": [0.24, 0.24, 0.24], "X": [0.44, 0.44, 0.44]}, "r2SCAN_splitting_of_top_two_valence_bands_eV": 0.0, "structure_before_relaxing": {"cell_A": [[3.995, 0.0, 0.0], [0.0, 5.65, 0.0], [0.0, 0.0, 3.995]], "symbols": ["Ge", "Ge", "Ge", "Ge"], "positions_A": [[0.0, 0.0, 0.999], [0.0, 1.412, 2.996], [1.998, 2.825, 2.996], [1.998, 4.238, 0.999]]}, "structure_after_relaxing": {"cell_A": [[3.995, 0.0, 0.0], [0.0, 5.65, 0.0], [0.0, 0.0, 3.995]], "symbols": ["Ge", "Ge", "Ge", "Ge"], "positions_A": [[0.0, 0.0, 0.999], [0.0, 1.412, 2.996], [1.998, 2.825, 2.996], [1.998, 4.238, 0.999]]}}, "second_layer": {"material": "Hg0.3125Zn0.6875S0.75Te0.25", "cell": "one special quasirandom structure of 32 atoms", "unstrained_a_by_Vegards_law_A": 5.711, "mean_strain_in_plane_percent": -1.07, "strain_along_growth_axis_percent": 0.76, "mean_tensile_stress_in_plane_GPa": -1.1, "mean_bond_lengths_A": {"Hg–S": 2.554, "Hg–Te": 2.723, "Zn–S": 2.356, "Zn–Te": 2.591}, "band_gap_eV": {"HSE06": 1.432, "HSE06 with spin–orbit coupling": 1.315}, "HSE06_valleys_above_conduction_edge_eV": {"Γ": [0.0], "L": [1.51, 1.5, 1.31, 1.38], "X": [2.0, 1.98, 1.77], "Δ": [2.06, 2.05, 1.86]}, "splitting_of_top_two_valence_bands_from_its_parents_under_this_strain_eV": 0.059, "small_cells_own_highest_level_above_the_valence_edge_eV": 0.257, "structure_before_relaxing": {"cell_A": [[7.99, 0.0, 0.0], [0.0, 11.3, 0.0], [0.0, 0.0, 8.129]], "symbols": ["Hg", "S", "Hg", "S", "Zn", "S", "Hg", "S", "Zn", "S", "Zn", "S", "Zn", "S", "Zn", "S", "Zn", "S", "Hg", "Te", "Zn", "Te", "Zn", "S", "Hg", "Te", "Zn", "S", "Zn", "Te", "Zn", "S"], "positions_A": [[0.0, 0.0, 1.016], [0.0, 1.412, 3.048], [1.998, 2.825, 3.048], [1.998, 4.238, 1.016], [0.0, 0.0, 5.08], [0.0, 1.412, 7.113], [1.998, 2.825, 7.113], [1.998, 4.238, 5.08], [0.0, 5.65, 1.016], [0.0, 7.062, 3.048], [1.998, 8.475, 3.048], [1.998, 9.888, 1.016], [0.0, 5.65, 5.08], [0.0, 7.062, 7.113], [1.998, 8.475, 7.113], [1.998, 9.888, 5.08], [3.995, 0.0, 1.016], [3.995, 1.412, 3.048], [5.993, 2.825, 3.048], [5.993, 4.238, 1.016], [3.995, 0.0, 5.08], [3.995, 1.412, 7.113], [5.993, 2.825, 7.113], [5.993, 4.238, 5.08], [3.995, 5.65, 1.016], [3.995, 7.062, 3.048], [5.993, 8.475, 3.048], [5.993, 9.888, 1.016], [3.995, 5.65, 5.08], [3.995, 7.062, 7.113], [5.993, 8.475, 7.113], [5.993, 9.888, 5.08]]}, "structure_after_relaxing": {"cell_A": [[7.99, 0.0, 0.0], [0.0, 11.3, 0.0], [0.0, 0.0, 8.138]], "symbols": ["Hg", "S", "Hg", "S", "Zn", "S", "Hg", "S", "Zn", "S", "Zn", "S", "Zn", "S", "Zn", "S", "Zn", "S", "Hg", "Te", "Zn", "Te", "Zn", "S", "Hg", "Te", "Zn", "S", "Zn", "Te", "Zn", "S"], "positions_A": [[-0.015, 0.136, 0.894], [0.005, 1.195, 3.187], [1.979, 2.772, 3.155], [1.75, 4.297, 1.097], [-0.015, -0.104, 5.075], [-0.044, 1.37, 6.861], [1.991, 2.956, 7.104], [1.944, 4.476, 5.058], [0.088, 5.943, 1.048], [0.013, 7.14, 3.09], [1.816, 8.622, 3.089], [2.003, 9.798, 1.034], [-0.012, 5.816, 5.099], [0.023, 7.155, 7.122], [1.838, 8.639, 7.105], [1.895, 9.878, 5.092], [4.008, -0.288, 1.159], [3.927, 1.061, 3.086], [5.908, 2.657, 3.195], [6.185, 4.161, 0.922], [3.97, -0.284, 4.993], [4.098, 1.22, 7.122], [6.15, 2.804, 6.863], [6.062, 4.356, 5.141], [3.881, 5.599, 1.013], [4.0, 7.231, 3.181], [6.188, 8.597, 3.078], [5.993, 9.775, 1.045], [4.03, 5.515, 5.096], [3.989, 7.24, 6.994], [6.167, 8.606, 7.124], [6.068, 9.86, 5.085]]}}, "superlattice_before_relaxing": {"cell_A": [[7.99, 0.0, 0.0], [0.0, 11.3, 0.0], [0.0, 0.0, 32.257]], "symbols": ["Ge", "Ge", "Ge", "Ge", "Ge", "Ge", "Ge", "Ge", "Ge", "Ge", "Ge", "Ge", "Ge", "Ge", "Ge", "Ge", "Ge", "Ge", "Ge", "Ge", "Ge", "Ge", "Ge", "Ge", "Ge", "Ge", "Ge", "Ge", "Ge", "Ge", "Ge", "Ge", "Ge", "Ge", "Ge", "Ge", "Ge", "Ge", "Ge", "Ge", "Ge", "Ge", "Ge", "Ge", "Ge", "Ge", "Ge", "Ge", "Ge", "Ge", "Ge", "Ge", "Ge", "Ge", "Ge", "Ge", "Ge", "Ge", "Ge", "Ge", "Ge", "Ge", "Ge", "Ge", "Hg", "S", "Hg", "S", "Zn", "S", "Hg", "S", "Zn", "S", "Zn", "S", "Zn", "S", "Zn", "S", "Zn", "S", "Hg", "Te", "Zn", "Te", "Zn", "S", "Hg", "Te", "Zn", "S", "Zn", "Te", "Zn", "S", "Hg", "S", "Hg", "S", "Zn", "S", "Hg", "S", "Zn", "S", "Zn", "S", "Zn", "S", "Zn", "S", "Zn", "S", "Hg", "Te", "Zn", "Te", "Zn", "S", "Hg", "Te", "Zn", "S", "Zn", "Te", "Zn", "S"], "positions_A": [[7.99, 0.0, 0.999], [7.99, 1.412, 2.996], [1.998, 2.825, 2.996], [1.998, 4.238, 0.999], [7.99, 0.0, 4.994], [7.99, 1.412, 6.992], [1.998, 2.825, 6.992], [1.998, 4.238, 4.994], [7.99, 0.0, 8.989], [7.99, 1.412, 10.987], [1.998, 2.825, 10.987], [1.998, 4.238, 8.989], [7.99, 0.0, 12.984], [7.99, 1.412, 14.982], [1.998, 2.825, 14.982], [1.998, 4.238, 12.984], [7.99, 5.65, 0.999], [7.99, 7.062, 2.996], [1.998, 8.475, 2.996], [1.998, 9.888, 0.999], [7.99, 5.65, 4.994], [7.99, 7.062, 6.992], [1.998, 8.475, 6.992], [1.998, 9.888, 4.994], [7.99, 5.65, 8.989], [7.99, 7.062, 10.987], [1.998, 8.475, 10.987], [1.998, 9.888, 8.989], [7.99, 5.65, 12.984], [7.99, 7.062, 14.982], [1.998, 8.475, 14.982], [1.998, 9.888, 12.984], [3.995, 0.0, 0.999], [3.995, 1.412, 2.996], [5.993, 2.825, 2.996], [5.993, 4.238, 0.999], [3.995, 0.0, 4.994], [3.995, 1.412, 6.992], [5.993, 2.825, 6.992], [5.993, 4.238, 4.994], [3.995, 0.0, 8.989], [3.995, 1.412, 10.987], [5.993, 2.825, 10.987], [5.993, 4.238, 8.989], [3.995, 0.0, 12.984], [3.995, 1.412, 14.982], [5.993, 2.825, 14.982], [5.993, 4.238, 12.984], [3.995, 5.65, 0.999], [3.995, 7.062, 2.996], [5.993, 8.475, 2.996], [5.993, 9.888, 0.999], [3.995, 5.65, 4.994], [3.995, 7.062, 6.992], [5.993, 8.475, 6.992], [5.993, 9.888, 4.994], [3.995, 5.65, 8.989], [3.995, 7.062, 10.987], [5.993, 8.475, 10.987], [5.993, 9.888, 8.989], [3.995, 5.65, 12.984], [3.995, 7.062, 14.982], [5.993, 8.475, 14.982], [5.993, 9.888, 12.984], [7.976, 0.136, 16.875], [0.005, 1.195, 19.167], [1.979, 2.772, 19.135], [1.75, 4.297, 17.078], [7.975, 11.196, 21.056], [7.946, 1.37, 22.841], [1.991, 2.956, 23.085], [1.944, 4.476, 21.039], [0.088, 5.943, 17.029], [0.013, 7.14, 19.071], [1.816, 8.622, 19.07], [2.003, 9.798, 17.015], [7.979, 5.816, 21.08], [0.023, 7.155, 23.103], [1.838, 8.639, 23.086], [1.895, 9.878, 21.073], [4.008, 11.012, 17.14], [3.927, 1.061, 19.066], [5.908, 2.657, 19.176], [6.185, 4.161, 16.903], [3.97, 11.016, 20.973], [4.098, 1.22, 23.103], [6.15, 2.804, 22.844], [6.062, 4.356, 21.121], [3.881, 5.599, 16.994], [4.0, 7.231, 19.162], [6.188, 8.597, 19.059], [5.993, 9.775, 17.026], [4.03, 5.515, 21.077], [3.989, 7.24, 22.974], [6.167, 8.606, 23.105], [6.068, 9.86, 21.066], [7.976, 0.136, 25.013], [0.005, 1.195, 27.306], [1.979, 2.772, 27.274], [1.75, 4.297, 25.216], [7.975, 11.196, 29.194], [7.946, 1.37, 30.98], [1.991, 2.956, 31.223], [1.944, 4.476, 29.177], [0.088, 5.943, 25.167], [0.013, 7.14, 27.209], [1.816, 8.622, 27.208], [2.003, 9.798, 25.153], [7.979, 5.816, 29.218], [0.023, 7.155, 31.241], [1.838, 8.639, 31.224], [1.895, 9.878, 29.211], [4.008, 11.012, 25.278], [3.927, 1.061, 27.204], [5.908, 2.657, 27.314], [6.185, 4.161, 25.041], [3.97, 11.016, 29.111], [4.098, 1.22, 31.241], [6.15, 2.804, 30.982], [6.062, 4.356, 29.26], [3.881, 5.599, 25.132], [4.0, 7.231, 27.3], [6.188, 8.597, 27.197], [5.993, 9.775, 25.164], [4.03, 5.515, 29.215], [3.989, 7.24, 31.113], [6.167, 8.606, 31.243], [6.068, 9.86, 29.204]]}, "superlattice_after_relaxing": {"cell_A": [[7.99, 0.0, 0.0], [0.0, 11.3, 0.0], [0.0, 0.0, 32.257]], "symbols": ["Ge", "Ge", "Ge", "Ge", "Ge", "Ge", "Ge", "Ge", "Ge", "Ge", "Ge", "Ge", "Ge", "Ge", "Ge", "Ge", "Ge", "Ge", "Ge", "Ge", "Ge", "Ge", "Ge", "Ge", "Ge", "Ge", "Ge", "Ge", "Ge", "Ge", "Ge", "Ge", "Ge", "Ge", "Ge", "Ge", "Ge", "Ge", "Ge", "Ge", "Ge", "Ge", "Ge", "Ge", "Ge", "Ge", "Ge", "Ge", "Ge", "Ge", "Ge", "Ge", "Ge", "Ge", "Ge", "Ge", "Ge", "Ge", "Ge", "Ge", "Ge", "Ge", "Ge", "Ge", "Hg", "S", "Hg", "S", "Zn", "S", "Hg", "S", "Zn", "S", "Zn", "S", "Zn", "S", "Zn", "S", "Zn", "S", "Hg", "Te", "Zn", "Te", "Zn", "S", "Hg", "Te", "Zn", "S", "Zn", "Te", "Zn", "S", "Hg", "S", "Hg", "S", "Zn", "S", "Hg", "S", "Zn", "S", "Zn", "S", "Zn", "S", "Zn", "S", "Zn", "S", "Hg", "Te", "Zn", "Te", "Zn", "S", "Hg", "Te", "Zn", "S", "Zn", "Te", "Zn", "S"], "positions_A": [[7.973, 0.1, 1.019], [7.986, 1.614, 2.955], [1.989, 3.01, 3.052], [1.963, 4.485, 1.13], [8.003, 0.186, 4.946], [8.001, 1.61, 6.938], [2.002, 3.024, 7.031], [2.011, 4.426, 5.036], [7.996, 0.205, 8.932], [7.99, 1.637, 10.903], [2.006, 3.031, 11.022], [2.002, 4.445, 9.02], [7.993, 0.195, 12.85], [8.004, 1.591, 14.806], [2.034, 2.929, 14.952], [2.013, 4.466, 13.024], [7.931, 5.833, 1.028], [7.979, 7.308, 2.991], [1.999, 8.689, 2.96], [1.953, 9.957, 0.865], [7.996, 5.83, 4.964], [7.998, 7.262, 6.969], [2.003, 8.681, 6.987], [2.012, 10.08, 4.975], [7.994, 5.857, 8.985], [7.988, 7.249, 11.007], [1.999, 8.66, 11.004], [1.996, 10.086, 9.0], [7.992, 5.869, 13.041], [8.025, 7.15, 15.14], [1.955, 8.645, 14.952], [1.993, 10.12, 12.984], [4.003, -0.013, 1.056], [4.006, 1.604, 2.934], [6.009, 3.031, 2.99], [6.034, 4.283, 0.901], [3.994, 0.216, 4.968], [3.998, 1.61, 6.985], [6.0, 3.018, 6.984], [5.988, 4.429, 4.992], [4.0, 0.196, 8.989], [4.004, 1.612, 10.99], [5.993, 3.042, 10.972], [5.999, 4.441, 8.97], [3.988, 0.222, 13.008], [3.974, 1.412, 15.146], [5.94, 2.846, 14.828], [5.983, 4.455, 12.977], [4.061, 5.701, 1.187], [4.016, 7.29, 3.024], [6.001, 8.714, 3.008], [6.031, 9.928, 0.892], [3.999, 5.853, 4.992], [4.0, 7.272, 6.967], [5.999, 8.68, 7.003], [5.991, 10.104, 5.009], [4.002, 5.848, 8.931], [4.005, 7.269, 10.895], [5.998, 8.677, 11.028], [6.005, 10.088, 9.014], [4.0, 5.878, 12.868], [3.978, 7.332, 14.788], [6.042, 8.59, 15.007], [5.996, 10.106, 13.041], [7.984, 0.118, 16.792], [0.005, 0.952, 19.234], [1.969, 2.529, 19.119], [1.868, 4.046, 16.993], [7.968, 10.985, 21.128], [7.936, 1.139, 22.927], [1.977, 2.746, 23.05], [1.927, 4.256, 21.0], [0.169, 5.73, 17.086], [0.019, 6.94, 19.127], [1.854, 8.392, 19.105], [2.062, 9.685, 17.055], [7.971, 5.612, 21.111], [0.015, 6.949, 23.11], [1.842, 8.413, 23.08], [1.896, 9.668, 21.088], [3.986, 11.108, 17.008], [3.926, 0.86, 19.109], [5.93, 2.397, 19.224], [6.061, 4.137, 17.079], [3.97, 10.79, 20.99], [4.092, 1.022, 23.094], [6.154, 2.593, 22.888], [6.072, 4.134, 21.152], [3.796, 5.751, 16.656], [3.988, 6.952, 19.147], [6.143, 8.36, 19.063], [5.923, 9.693, 17.069], [4.027, 5.271, 21.097], [3.977, 6.989, 23.003], [6.143, 8.378, 23.083], [6.059, 9.637, 21.063], [7.97, -0.083, 25.118], [0.014, 0.995, 27.407], [1.997, 2.555, 27.219], [1.756, 4.096, 25.179], [7.974, 11.036, 29.336], [7.918, 1.208, 31.193], [1.893, 2.991, 31.42], [1.948, 4.236, 29.113], [0.087, 5.725, 25.149], [0.015, 6.945, 27.172], [1.816, 8.422, 27.169], [2.011, 9.587, 25.135], [8.006, 5.569, 29.127], [-0.006, 6.96, 31.153], [1.811, 8.504, 31.196], [1.892, 9.684, 29.164], [4.008, 10.809, 25.252], [3.943, 0.859, 27.164], [5.926, 2.458, 27.352], [6.167, 3.963, 25.075], [3.976, 10.793, 29.056], [4.071, 1.251, 31.009], [6.177, 2.83, 31.234], [6.096, 4.147, 29.288], [3.877, 5.43, 25.238], [4.004, 7.043, 27.421], [6.19, 8.397, 27.151], [5.98, 9.559, 25.132], [4.031, 5.243, 29.288], [3.989, 7.008, 31.206], [6.162, 8.513, 31.186], [6.074, 9.676, 29.133]]}, "run_times": ["r²SCAN+rVV10 relaxation of a strained layer in VASP, 2 runs (4 to 32 atoms): 65 to 4,395 s each on 16 vCPUs (AMD EPYC, Intel Xeon).", "r²SCAN and HSE06 levels of a strained layer in VASP, 2 runs (4 to 32 atoms): 246 to 2,138 s each on 16 vCPUs (AMD EPYC, Intel Xeon).", "r²SCAN levels of a strained layer, without and with spin–orbit coupling, in VASP, 2 runs (4 to 32 atoms): 62 to 859 s each on 16 vCPUs (AMD EPYC, Intel Xeon).", "r²SCAN relaxation of the superlattice in VASP (128 atoms): 4,553 s on 60 vCPUs (AMD EPYC)."]}